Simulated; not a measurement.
{"formula": "AcP2O6Cl", "space_group": "C2/c", "property": "effective masses", "method": {"name": "r²SCAN without spin–orbit coupling or phonons, as the bare bands' conductivity masses, averaged over each edge's carriers at 300 K", "program": "The DFT code and BoltzTraP2 26.3.1"}, "notes": ["A carrier's mass is the harmonic mean over directions.", "The distance to the next band is the least at one k-point, among the states within 0.1 eV of the edge.", "A density-of-states mass gives the effective density of states at 300 K, and can lie under the conductivity mass where a band isn't parabolic.", "The remaining notes are on the crystal's structure and ground state.", "The gap in r²SCAN is typically 20 to 30% too narrow, by our tests."], "caution": "Some of these results are doubtful; see the notes after them.", "structure": {"cell": {"a": 12.301, "b": 10.821, "c": 4.454, "beta": 92.03}, "sites": [["Ac", "4e", 0, 0.2777, 0.25], ["P", "8f", 0.2308, 0.4128, 0.81], ["O", "8f", 0.1125, 0.3795, 0.7603], ["O", "8f", 0.2491, 0.4566, 1.1494], ["O", "8f", 0.1852, 0.1795, 0.2586], ["Cl", "4e", 0, 0.8891, 0.25]], "relaxed_in": "r²SCAN", "starting_structure": "a calculated one from the Alexandria database"}, "values": {"electron_mass_mₑ": 1.0, "electron_masses_by_direction_mₑ": {"along c": 0.69, "along a": 0.88, "along b": 3.1}, "electron_density_of_states_mass_mₑ": 1.1, "effective_density_of_conduction_states_at_300_K_per_cm3": 3e+19, "conduction_bottom_at": "Γ", "distance_to_the_next_conduction_band_eV": 0.62, "hole_mass_mₑ": 9.8, "hole_masses_by_direction_mₑ": {"at 7° from [10−1]": 7.9, "at 26° from the normal to the ab plane": 11, "along b": 11}, "hole_density_of_states_mass_mₑ": 8.2, "effective_density_of_valence_states_at_300_K_per_cm3": 5.9e+20, "valence_top_at": "Γ", "distance_to_the_next_valence_band_eV": 0.01}, "ground_state": {"method": "r²SCAN", "program": "dft", "energy_above_hull_meV_per_atom": 49, "magnetic_order": "none"}, "notes_on_the_results": {"notes": ["The remaining notes are on the crystal's structure and ground state.", "The crystal's relaxation moved far from the starting structure."], "on_the_method": {"known_error": "We have no test on bands as narrow as its holes', whose masses depend strongly on the functional, and whose real carriers often hop as small polarons, while in our tests the electrons' masses of 12 semiconductors were 8% off HSE06's."}}, "run_times": {"this_property": ["r²SCAN single point with band energies, 5 runs (20 atoms, 36 k-points): from 19 s (bands at 54 k-points) to 51 s (bands at 320 k-points) on 16 vCPUs, summing to 2.8 min.", "BoltzTraP2, band interpolation and Boltzmann transport (20 atoms, 5 bands, 538 irreducible k-points): 8 s on 4 vCPUs (AMD EPYC).", "Together these used 46 vCPU-minutes."]}}